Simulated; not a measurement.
{"formula": "Ba2TaN3", "space_group": "Cmce", "property": "electric field gradients and quadrupole couplings", "method": {"name": "r²SCAN", "program": "dft", "known_error": "In our tests on 74 crystals, 83 quadrupole couplings of various elements lay typically 10% from the measured ones, and within 25% four times in five, though small ones can be far off."}, "notes": ["The gradients are for atoms at rest. Vzz is the tensor's principal value of largest size. A coupling is the size of eQVzz/h, for the isotope's tabulated quadrupole moment Q (Stone, IAEA, INDC(NDS)-0833, 2021). A site's number counts its element's sites in the structure's order.", "Spin–orbit coupling is left out, which can move the gradients at and beside Ta. In our tests it moved some heavy elements' by next to nothing, and Bi's in Bi₂Se₃ by over half.", "The remaining notes are on the crystal's structure and ground state.", "One of its competing phases is an azide, and r²SCAN makes azides too stable beside N₂. So an azide can seem stable though the real one would release energy by giving off N₂.", "The gap in r²SCAN is typically 20 to 30% too narrow, by our tests."], "structure": {"cell": {"a": 6.17, "b": 11.915, "c": 13.298}, "sites": [["Ba", "8f", 0, 0.0541, 0.1401], ["Ba", "8f", 0, 0.1346, 0.5777], ["Ta", "8f", 0, 0.2474, 0.3351], ["N", "8e", 0.25, 0.2846, 0.25], ["N", "8f", 0, 0.0909, 0.3701], ["N", "8f", 0, 0.1579, 0.9514]], "relaxed_in": "r²SCAN", "starting_structure": "a guess, made by putting other elements into another crystal's structure, and relaxing or resizing it with learned potentials"}, "values": {"sites": {"Ba1": {"Vzz_1e21_V_per_m2": -9.08, "asymmetry": 0.2, "isotope": "137Ba", "quadrupole_coupling_size_MHz": 51.8, "highest_NQR_line_MHz": 26.1}, "Ba2": {"Vzz_1e21_V_per_m2": -9.91, "asymmetry": 0.32, "isotope": "137Ba", "quadrupole_coupling_size_MHz": 56.6, "highest_NQR_line_MHz": 28.8}, "Ta": {"Vzz_1e21_V_per_m2": 11.1, "asymmetry": 0.66, "isotope": "181Ta", "quadrupole_coupling_size_MHz": 851, "highest_NQR_line_MHz": 174}, "N1": {"Vzz_1e21_V_per_m2": -2.77, "asymmetry": 0.09, "Vzz_axis": "at 16° to its shortest bond (to Ta)", "isotope": "14N", "quadrupole_coupling_size_MHz": 1.37, "highest_NQR_line_MHz": 1.06}, "N2": {"Vzz_1e21_V_per_m2": -3.18, "asymmetry": 0.67, "Vzz_axis": "towards a neighbouring Ta", "isotope": "14N", "quadrupole_coupling_size_MHz": 1.57, "highest_NQR_line_MHz": 1.44}, "N3": {"Vzz_1e21_V_per_m2": -3.04, "asymmetry": 0.78, "Vzz_axis": "towards a neighbouring Ta", "isotope": "14N", "quadrupole_coupling_size_MHz": 1.5, "highest_NQR_line_MHz": 1.42}}}, "ground_state": {"method": "r²SCAN", "program": "dft", "energy_above_hull_meV_per_atom": 0, "magnetic_order": "none"}, "notes_on_the_results": {"notes": ["By Löwdin's projections, N1's p orbital along the axis of Vzz holds 1.42 electrons, and the two across it 1.40 each on average; N2's p orbital along the axis of Vzz holds 1.43 electrons, and the two across it 1.38 each on average; N3's p orbital along the axis of Vzz holds 1.42 electrons, and the two across it 1.37 each on average. These counts move charge from anions to cations, so they compare only between sites with like neighbours, and to about 0.03 electron. In our tests an imbalance of under 0.2 electron followed the gradient poorly."]}, "run_times": {"this_property": ["r²SCAN single point with electric field gradients (24 atoms, 108 k-points): 12 s on 16 vCPUs (AMD EPYC).", "r²SCAN single point (24 atoms, 108 k-points): 22 s on 16 vCPUs (AMD EPYC).", "Together these used 9.1 vCPU-minutes."]}}